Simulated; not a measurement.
{"formula": "SmOCl", "space_group": "P4/nmm", "property": "dielectric response", "method": {"name": "r²SCAN perturbation theory, at 0 K", "program": "our DFT code", "known_error": "In our tests against measurements, in r²SCAN, electronic permittivities of main-group and closed-shell compounds were typically 4% too high (65 crystals), and static ones under 20 were 4% off (85, mostly measured at room temperature); in oxides with 4f in the core, three electronic ones were within 7% and four static ones under 30 were 1 to 22% off."}, "notes": ["The indices and the reflectance, at normal incidence, hold well below the gap and above the vibrations, and the polarisability is by Clausius and Mossotti's relation. A single permittivity is a mean over directions, and the single index and the reflectance follow from the mean electronic permittivity. The principal indices are listed lowest first, and the birefringence is their spread.", "Tensors have x along a and y in the plane of a and b, and a Born tensor is that of the atom at its site's listed position, with a row for each direction of the field.", "The listed frequencies are harmonic, at Γ and transverse, with each degenerate set given once. Stability away from Γ wasn't calculated.", "The remaining notes are on the crystal's structure and ground state.", "Sm is calculated as trivalent, with its 4f electrons held in the core, so their moment and levels are left out. Its PAW file is pslibrary's, regenerated with an added f projector that was set by agreement with VASP.", "Sm's empty 4f level may really lie below the conduction band, and narrow the gap.", "The gap in r²SCAN is usually too narrow, unless a real 4f level lies inside it."], "caution": "The crystal's structure or ground state is in some doubt; see the notes after the results.", "values": {"static_permittivity": 14.1, "electronic_permittivity": 4.06, "ionic_permittivity": 10.0, "refractive_index": 2.02, "principal_refractive_indices": [1.974, 2.037, 2.037], "birefringence": 0.063, "reflectance_below_the_gap": 0.113, "electronic_polarisability_Å3_per_formula_unit": 6.46, "static_permittivity_tensor": [[16.0, 0, 0], [0, 16.0, 0], [0, 0, 10.3]], "electronic_permittivity_tensor": [[4.15, 0, 0], [0, 4.15, 0], [0, 0, 3.9]], "born_charges_e": [{"site": "Sm", "mean": 3.96, "tensor": [[4.19, 0, 0], [0, 4.19, 0], [0, 0, 3.51]]}, {"site": "O", "mean": -2.59, "tensor": [[-2.85, 0, 0], [0, -2.85, 0], [0, 0, -2.08]]}, {"site": "Cl", "mean": -1.37, "tensor": [[-1.34, 0, 0], [0, -1.34, 0], [0, 0, -1.44]]}], "infrared_active_frequencies_cm-1": [106, 158, 358, 497], "permittivity_that_each_adds": [5.12, 1.8, 2.78, 0.33], "other_optical_frequencies_cm-1": [120, 182, 189, 224, 379, 501], "highest_polar_longitudinal_frequency_cm-1": 563}, "structure": {"origin_choice": 2, "cell": {"a": 3.985, "c": 6.743}, "sites": [["Sm", "2c", 0.25, 0.25, 0.1719], ["O", "2a", 0.75, 0.25, 0], ["Cl", "2c", 0.25, 0.25, 0.6285]], "relaxed_in": "r²SCAN", "starting_structure": "a measured one from the Crystallography Open Database"}, "ground_state": {"method": "r²SCAN", "program": "our DFT code", "energy_above_hull_meV_per_atom": 0, "magnetic_order_without_4f_moments": "none"}, "notes_on_the_results": {"notes": ["Of the 10.0 that the ions add to the mean permittivity, 5.12 comes from the vibration at 106 cm⁻¹ (kinetic energy 82% Cl and 18% Sm), 2.78 from that at 358 cm⁻¹ (92% O) and 1.80 from that at 158 cm⁻¹ (79% Cl and 21% Sm). The polar vibrations' mean frequency, weighted by what each adds and taken over inverse squares, is 135 cm⁻¹.", "The lowest optical vibration's kinetic energy is 82% Cl and 18% Sm, and the highest one's 100% O.", "The structure's symmetry forbids piezoelectricity.", "The remaining notes are on the crystal's structure and ground state.", "Only estimates put some other structures of this formula higher, so one may still be lower. They rest partly on a stored DFT result in VASP's r²SCAN, shifted by a fit to the scale of our DFT code's r²SCAN, and partly on a structure that a learned potential relaxed, and DFT didn't."]}, "run_times": {"this_property": ["Our DFT code, r²SCAN DFPT Γ-point phonons, permittivity and Born charges with their ground state (6 atoms, 96 k-points, 384-point k-mesh for the field's response in a reduced basis, 864-point k-mesh for the sum of the electric susceptibility): 60 s on 4 vCPUs (AMD EPYC 9R45)."]}}